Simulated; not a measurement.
{"property": "hyperfine couplings of a paramagnetic defect, as ESR and ENDOR would see them", "host": "β-Si₃N₄", "formula": "Si3N4", "defect": "Rh on a site of Si", "symbol": "Rh_Si", "charge": -2, "spin_S": "3/2", "method": "Every coupling is calculated by DFT, and not measured, in the plane-wave PAW program VASP 6.6.1 (a patched build), with the tensors as in Szász, Hornos, Marsman and Gali (Phys. Rev. B 88, 075202). Each is under its method's name: the screened hybrid HSE06; DD-PBE0, an unscreened hybrid with a share of 1/ε∞ = 0.248 of exact exchange (with ε∞ from r²SCAN in our DFT code); the meta-GGA r²SCAN; or the GGA PBEsol. With less exact exchange a trapped carrier tends to spread further. The cell has 168 sites, on r²SCAN's lattice from our DFT code, with the Γ point alone, a cutoff of 400 eV and the PAW files N, Rh_sv_GW and Si_GW. The starting structure and the spin came from an earlier search over sites, shapes and spins, in r²SCAN and HSE06 in our DFT code. HSE06 relaxed it at that spin, aiming at forces under 0.05 eV/Å. Each method was then made self-consistent at that one structure and spin, from HSE06's orbitals. The contact term includes VASP's perturbative term for the core's polarisation at N and Rh, which VASP finds with a GGA's potential in every method. It leaves out the frozen core's polarisation at Si. No zero-field splitting is given, since this method can't give one for spins on heavier atoms or on separate anions. The calculation is scalar-relativistic, with no spin–orbit coupling, and so has no g shift and no orbital term. It has no vibrations either. Nuclear spins, moments and abundances are from EasySpin's table, after Stone (IAEA INDC(NDS)-0658 and 0650).", "lab_check": "For transition-metal guests' own nuclei, the method missed its check against 28 measured couplings: HSE06's median error in a coupling's size was 39%, with 8 within 30%. DD-PBE0's was 39%, r²SCAN's 51% and PBEsol's 48%. Even the 16 d³ and d⁵ ions of V to Fe, which have little orbital moment, were all too small in size in HSE06, by 30 to 57%. The 5 d⁷ and d⁸ ions of Co, Ni and Cu, whose orbital term is left out, were all too large, by 15 to 216%. For nuclei other than transition-metal guests' own, the method passed its check against 73 measured couplings of 45 centres: HSE06's median error in a coupling's size was 7%, with 65 within 30%. DD-PBE0's was 7%, r²SCAN's 10% and PBEsol's 19%. HSE06's median error in 16 measured quadrupole couplings' sizes was 8%, and 58 of 71 centres had the point group of their source's model. Signs weren't checked, and many of the measured values were read from abstracts or from others' tables. Another 8 measured centres have no finished calculation.", "known_error": "In tests in HSE06 on a few centres, the largest coupling of the atom with the most spin changed by up to 7% in a cell twice as large (5 centres, in SiC, AlN, Si₃N₄ and HfO₂), by up to 3% with a higher cutoff and finer grids (9 centres), and by under 1% when relaxed further (10). In the first two of those tests, weaker couplings changed by up to 11% and 6%. All of those were at the Γ point. For five more centres in smaller cells of InGaZnO₄, In₂O₃ and ZnO, three of them at a mean-value point, the higher cutoff and finer grids changed none by over 4%. In narrower gaps the spin reaches further, and the errors are larger: for Se⁺ in Si, in PBEsol, 512 sites on a mesh changed the nearest Si's coupling by about 20%, and a weaker one by over a factor of two. Each PAW file was tested on a few small radicals or free ions, against all-electron X2C in PySCF in the same functional, with the coupling's operator by our own code. Each isotope below has VASP's error in a for the worst test with s-like spin, and for the worst with pure p or d spin, whose a comes from polarisation alone, where there was such a test. Those errors are percentages of the all-electron HSE06 value, and a positive one lies on the side away from zero. With p or d spin, much of r²SCAN's and PBEsol's difference from HSE06 in a is this error in the core's treatment, so b and the atoms' spins compare the functionals more fairly. The field gradients weren't tested in that way. Quadrupole couplings of B, Zn, Ga, Ge and In may be somewhat off. Searching 47 defects again, with three times the random moves, found a state that was over 0.1 eV lower at 5 of their 154 stable charges (3%), all in oxides.", "definitions": "Couplings are for H = S·A·I, with the state's whole spin S, and include the sign of the isotope's magnetic moment. The isotropic part a is the contact term. The axial part b is half of the dipolar principal value of largest size, so an axial tensor has a + 2b along its axis and a − b across it. At g = 2, 28.0 MHz splits a line by 1 mT. Vzz is the electric field gradient's principal value of largest size, and η is |Vxx − Vyy|/|Vzz|. In the methods other than HSE06, b and Vzz are from the principal values whose axes lie nearest to HSE06's. An atom's spin is the net spin, in electrons, of all the space that is nearer to it than to any other atom, so a vacancy's is shared among its neighbours. The parts by angular momentum are those within its PAW sphere, which misses much of a diffuse orbital and can take in some of a neighbour's. Places are in Å from the defect's middle. They and the axes are in the Cartesian frame of the primitive cell below. A small v is a vacancy.", "notes": ["Another state, with S = 1/2, was relaxed too, and in HSE06 lies 0.23 eV above this one.", "Spin lies in the d shell of Rh. Except in high-spin d⁵ and octahedral d³, the missing orbital term can change its couplings by up to a factor of three, or even their sign."], "structure_in_HSE06": {"in_words": "One Rh lies on a 4-fold site of Si, with 4 N at 2.00 to 2.07 Å.", "atoms_as_element_x_y_z_spin": ["Rh 0.00 0.00 0.00 2.10", "N -0.39 -1.96 0.00 0.18", "N 0.81 0.71 -1.73 0.13", "N 0.81 0.70 1.74 0.13", "N -1.88 0.87 0.00 0.14"]}, "spin_on_all_atoms_by_element": {"HSE06": {"N": 0.74, "Rh": 2.1, "Si": 0.16}, "DD-PBE0": {"N": 0.74, "Rh": 2.1, "Si": 0.16}, "r²SCAN": {"N": 0.82, "Rh": 2.02, "Si": 0.17}, "PBEsol": {"N": 0.92, "Rh": 1.86, "Si": 0.22}}, "isotopes": {"¹⁰³Rh": {"I": "1/2", "γ/2π_MHz/T": -1.348, "natural_abundance_percent": 100.0, "tests_on_radicals": {"with pure d spin": {"all_electron_a_in_HSE06_MHz": 95.3, "VASP's_error_percent": {"HSE06": 2, "r²SCAN": 7, "PBEsol": 1}}}}, "¹⁴N": {"I": "1", "γ/2π_MHz/T": 3.078, "Q_barn": 0.02044, "natural_abundance_percent": 99.632, "tests_on_radicals": {"with s-like spin": {"all_electron_a_in_HSE06_MHz": 127, "VASP's_error_percent": {"HSE06": 2, "r²SCAN": 13, "PBEsol": 5}}, "with pure p spin": {"all_electron_a_in_HSE06_MHz": 26.2, "VASP's_error_percent": {"HSE06": 6, "r²SCAN": 67, "PBEsol": 22}}, "VASP's_error_in_b_in_HSE06_percent": 3}}, "²⁹Si": {"I": "1/2", "γ/2π_MHz/T": -8.465, "natural_abundance_percent": 4.6832, "tests_on_radicals": {"with s-like spin": {"all_electron_a_in_HSE06_MHz": -416, "VASP's_error_percent": {"HSE06": 1, "r²SCAN": -5, "PBEsol": 2}}, "with pure p spin": {"all_electron_a_in_HSE06_MHz": -145, "VASP's_error_percent": {"HSE06": 3, "r²SCAN": -15, "PBEsol": 8}}, "VASP's_error_in_b_in_HSE06_percent": -1}}}, "about_the_shells": "No symmetry was imposed on the runs. The approximate point group has those of the crystal's operations that keep the nearby atoms within 0.07 Å (0.2 Å in a flexible network, if its bonds match), and the main spins and their couplings within 15%, in HSE06 or on a mesh if one was run. Spins and tensors are averaged over it, since the supercell and its k-point often have less symmetry than the defect. Where they split like nuclei by more than that, the group found is too low. A shell is the nuclei of one element that lie about as far from the defect's middle and whose principal values match within about 5% of the largest, by symmetry or by chance. Its values are their mean, and its place, neighbours and axis are those of one of them. Only the defect's own atoms, those with the most spin and the most strongly coupled are given, and none that lies nearly as close to the defect's image in the next cell. The values are for one frozen structure, whose spin can be gathered on fewer atoms than ESR finds. A real centre that hops or tunnels between like distortions shows their average, and one on another of the host's sites may differ.", "approximate_point_group": "Cs", "shells": [{"nucleus": "¹⁰³Rh", "count": 1, "role": "the defect's own and the one with the most spin in HSE06", "place_Å": "0.00 0.00 0.00", "neighbours": "4 N at 2.00 to 2.07 Å", "spin_on_each_atom": {"HSE06": 2.1, "DD-PBE0": 2.102, "r²SCAN": 2.016, "PBEsol": 1.861}, "spin_in_its_sphere_in_HSE06": {"s": 0.007, "p": 0.067, "d": 1.877, "f": 0.001}, "isotropic_a_MHz": {"HSE06": 39.0, "DD-PBE0": 40.7, "r²SCAN": 46.9, "PBEsol": 19.0}, "core's_part_of_a_in_HSE06_MHz": 13.0, "axial_b_MHz": {"HSE06": -4.32, "DD-PBE0": -4.32, "r²SCAN": -3.98, "PBEsol": -4.44}, "principal_values_in_HSE06_MHz": [47.1, 39.5, 30.3]}, {"nucleus": "¹⁴N", "count": 1, "place_Å": "-1.88 0.87 0.00", "from_the_nearest_atom_with_the_most_spin_Å": 2.07, "neighbours": "2 Si at 1.65 Å and 1 Rh at 2.07 Å", "spin_on_each_atom": {"HSE06": 0.136, "DD-PBE0": 0.136, "r²SCAN": 0.148, "PBEsol": 0.166}, "spin_in_its_sphere_in_HSE06": {"s": 0.013, "p": 0.068}, "isotropic_a_MHz": {"HSE06": 12.3, "DD-PBE0": 12.2, "r²SCAN": 13.6, "PBEsol": 11.4}, "core's_part_of_a_in_HSE06_MHz": -1.6, "axial_b_MHz": {"HSE06": 1.11, "DD-PBE0": 1.11, "r²SCAN": 1.18, "PBEsol": 1.23}, "principal_values_in_HSE06_MHz": [14.5, 11.9, 10.3], "axis_of_b_in_HSE06": "0.96 -0.28 0.00", "quadrupole_coupling_eQVzz/h_MHz": {"HSE06": -1.75, "DD-PBE0": -1.76, "r²SCAN": -1.68, "PBEsol": -1.66}, "η_in_HSE06": 0.2}, {"nucleus": "¹⁴N", "count": 1, "place_Å": "-0.39 -1.96 0.00", "from_the_nearest_atom_with_the_most_spin_Å": 2.0, "neighbours": "2 Si at 1.64 to 1.65 Å and 1 Rh at 2.00 Å", "spin_on_each_atom": {"HSE06": 0.182, "DD-PBE0": 0.182, "r²SCAN": 0.199, "PBEsol": 0.22}, "spin_in_its_sphere_in_HSE06": {"s": 0.008, "p": 0.093}, "isotropic_a_MHz": {"HSE06": 7.33, "DD-PBE0": 7.32, "r²SCAN": 8.92, "PBEsol": 6.13}, "core's_part_of_a_in_HSE06_MHz": -2.42, "axial_b_MHz": {"HSE06": -1.34, "DD-PBE0": -1.34, "r²SCAN": -1.5, "PBEsol": -1.54}, "principal_values_in_HSE06_MHz": [9.92, 7.41, 4.64], "quadrupole_coupling_eQVzz/h_MHz": {"HSE06": -1.25, "DD-PBE0": -1.26, "r²SCAN": -1.23, "PBEsol": -1.09}, "η_in_HSE06": 0.59}, {"nucleus": "¹⁴N", "count": 2, "place_Å": "0.81 0.71 -1.74", "from_the_nearest_atom_with_the_most_spin_Å": 2.04, "neighbours": "2 Si at 1.64 Å and 1 Rh at 2.04 Å", "spin_on_each_atom": {"HSE06": 0.133, "DD-PBE0": 0.133, "r²SCAN": 0.146, "PBEsol": 0.159}, "spin_in_its_sphere_in_HSE06": {"s": 0.007, "p": 0.066}, "isotropic_a_MHz": {"HSE06": 5.85, "DD-PBE0": 5.85, "r²SCAN": 7.13, "PBEsol": 5.03}, "core's_part_of_a_in_HSE06_MHz": -1.7, "axial_b_MHz": {"HSE06": 1.38, "DD-PBE0": 1.38, "r²SCAN": 1.57, "PBEsol": 1.57}, "principal_values_in_HSE06_MHz": [8.6, 4.82, 4.11], "axis_of_b_in_HSE06": "-0.39 -0.34 0.86", "quadrupole_coupling_eQVzz/h_MHz": {"HSE06": -1.44, "DD-PBE0": -1.44, "r²SCAN": -1.4, "PBEsol": -1.43}, "η_in_HSE06": 0.16}, {"nucleus": "¹⁴N", "count": 1, "place_Å": "2.44 -1.65 0.00", "from_the_nearest_atom_with_the_most_spin_Å": 2.95, "neighbours": "3 Si at 1.74 to 1.76 Å", "spin_on_each_atom": {"HSE06": 0.044, "DD-PBE0": 0.044, "r²SCAN": 0.046, "PBEsol": 0.053}, "spin_in_its_sphere_in_HSE06": {"s": 0.004, "p": 0.024}, "isotropic_a_MHz": {"HSE06": 3.52, "DD-PBE0": 3.52, "r²SCAN": 4.08, "PBEsol": 3.94}, "core's_part_of_a_in_HSE06_MHz": -0.59, "axial_b_MHz": {"HSE06": 0.79, "DD-PBE0": 0.79, "r²SCAN": 0.82, "PBEsol": 0.85}, "principal_values_in_HSE06_MHz": [5.09, 2.77, 2.71], "axis_of_b_in_HSE06": "0.79 -0.62 0.00", "quadrupole_coupling_eQVzz/h_MHz": {"HSE06": -2.3, "DD-PBE0": -2.3, "r²SCAN": -2.22, "PBEsol": -2.11}, "η_in_HSE06": 0.06}, {"nucleus": "²⁹Si", "count": 2, "place_Å": "2.13 1.65 -1.50", "from_the_nearest_atom_with_the_most_spin_Å": 3.08, "neighbours": "4 N at 1.64 to 1.76 Å", "spin_on_each_atom": {"HSE06": 0.014, "DD-PBE0": 0.014, "r²SCAN": 0.015, "PBEsol": 0.018}, "spin_in_its_sphere_in_HSE06": {"s": 0.001, "p": 0.004, "d": 0.005}, "isotropic_a_MHz": {"HSE06": -4.17, "DD-PBE0": -4.2, "r²SCAN": -4.52, "PBEsol": -5.95}, "axial_b_MHz": {"HSE06": 0.45, "DD-PBE0": 0.45, "r²SCAN": 0.47, "PBEsol": 0.48}, "principal_values_in_HSE06_MHz": [-5.04, -4.19, -3.28]}, {"nucleus": "¹⁴N", "count": 1, "place_Å": "-1.90 -4.12 0.00", "from_the_nearest_atom_with_the_most_spin_Å": 4.53, "neighbours": "3 Si at 1.71 to 1.74 Å", "spin_on_each_atom": {"HSE06": 0.012, "DD-PBE0": 0.012, "r²SCAN": 0.015, "PBEsol": 0.017}, "spin_in_its_sphere_in_HSE06": {"s": 0.001, "p": 0.007}, "isotropic_a_MHz": {"HSE06": 1.25, "DD-PBE0": 1.24, "r²SCAN": 1.55, "PBEsol": 1.4}, "core's_part_of_a_in_HSE06_MHz": -0.16, "axial_b_MHz": {"HSE06": 0.23, "DD-PBE0": 0.22, "r²SCAN": 0.27, "PBEsol": 0.28}, "principal_values_in_HSE06_MHz": [1.7, 1.03, 1.02], "axis_of_b_in_HSE06": "0.71 0.71 0.00", "quadrupole_coupling_eQVzz/h_MHz": {"HSE06": -2.35, "DD-PBE0": -2.36, "r²SCAN": -2.27, "PBEsol": -2.16}, "η_in_HSE06": 0.22}, {"nucleus": "¹⁴N", "count": 2, "place_Å": "0.65 0.63 -4.44", "from_the_nearest_atom_with_the_most_spin_Å": 4.53, "neighbours": "3 Si at 1.70 to 1.75 Å", "spin_on_each_atom": {"HSE06": 0.007, "DD-PBE0": 0.006, "r²SCAN": 0.008, "PBEsol": 0.009}, "spin_in_its_sphere_in_HSE06": {"s": 0.001, "p": 0.003}, "isotropic_a_MHz": {"HSE06": 1.32, "DD-PBE0": 1.32, "r²SCAN": 1.56, "PBEsol": 1.71}, "core's_part_of_a_in_HSE06_MHz": -0.06, "axial_b_MHz": {"HSE06": 0.14, "DD-PBE0": 0.14, "r²SCAN": 0.15, "PBEsol": 0.16}, "principal_values_in_HSE06_MHz": [1.6, 1.19, 1.19], "axis_of_b_in_HSE06": "-0.03 -0.18 0.98", "quadrupole_coupling_eQVzz/h_MHz": {"HSE06": -2.05, "DD-PBE0": -2.05, "r²SCAN": -1.98, "PBEsol": -1.91}, "η_in_HSE06": 0.32}], "agreement_between_methods": {"about": "Each is against HSE06. The overlap is 1 − Σ|s − s′|/Σ(|s| + |s′|) over all atoms, and is 1 where their spins are the same. The counts and the mean are over the shells above that have a principal value of 5 MHz or more in HSE06, and the mean is of the changes' sizes, in the principal value whose axis lies nearest to that of HSE06's largest. DD-PBE0 has nearly HSE06's share of exact exchange in this host, so their agreement is little test.", "DD-PBE0": {"overlap_of_the_atoms'_spins": 1.0, "shells_with_the_same_sign_of_a": "6 of 6", "same_strongest_shell": true, "mean_change_in_the_largest_principal_value_percent": 1}, "r²SCAN": {"overlap_of_the_atoms'_spins": 0.97, "shells_with_the_same_sign_of_a": "6 of 6", "same_strongest_shell": true, "mean_change_in_the_largest_principal_value_percent": 14}, "PBEsol": {"overlap_of_the_atoms'_spins": 0.92, "shells_with_the_same_sign_of_a": "6 of 6", "same_strongest_shell": true, "mean_change_in_the_largest_principal_value_percent": 18}}, "host_crystal": {"space_group": "P6_3/m", "primitive_cell_Å": ["0.0000 0.0000 -2.9061", "3.8027 -6.5865 0.0000", "-7.6055 0.0000 0.0000"], "supercell_matrix": [[0, 2, 1], [0, 1, -1], [-4, -1, 0]], "nearest_image_Å": 13.2}, "run_times": ["a rough start in PBEsol or PBEsol+U, an HSE06 relaxation, and the couplings in HSE06 and then in the three other methods, in VASP (168 atoms): 5,129 s on 16 vCPUs (Intel Xeon).", "a rough start in PBEsol or PBEsol+U and an HSE06 relaxation of the other state, in VASP (168 atoms): 1,295 s on 16 vCPUs (AMD EPYC)."]}